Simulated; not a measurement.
{"formula": "MgAg2Au", "space_group": "F-43m", "property": "plasma frequency and Fermi velocity", "method": {"name": "r²SCAN", "program": "The DFT code and BoltzTraP2 26.3.1", "known_error": "In our tests on 28 metals, its plasma frequencies missed the measured ones by 13% in the median and were mostly too high, most of all in the magnets Fe and FeSn, at 1.7 and 2.6 times the measured."}, "notes": ["BoltzTraP2 interpolated the bands from 104 irreducible k-points. The sums over the Fermi surface are at 300 K, without spin–orbit coupling. The plasma frequency is Drude's, unscreened. All electrons are taken to have one mean free path λ, which isn't calculated. Correlations that make electrons heavier are left out."], "caution": "The crystal's structure or ground state is in some doubt; see the notes after the results.", "structure": {"cell": {"a": 6.536}, "sites": [["Mg", "4a", 0, 0, 0], ["Ag", "4b", 0.5, 0.5, 0.5], ["Ag", "4c", 0.25, 0.25, 0.25], ["Au", "4d", 0.75, 0.75, 0.75]], "relaxed_in": "r²SCAN", "starting_structure": "a calculated one from the Open Quantum Materials Database"}, "values": {"plasma_frequency_eV": 8.53, "rms_fermi_velocity_1e5_m_per_s": 13.3, "resistivity_times_mean_free_path_1e-16_ohm_m2": 9.09}, "ground_state": {"method": "r²SCAN", "program": "dft", "energy_above_hull_meV_per_atom": 61, "magnetic_order": "none"}, "notes_on_the_results": {"notes": ["On their own k-mesh, these sums have 0.28 states per eV and atom at the Fermi level.", "The remaining notes are on the crystal's structure and ground state.", "Another structure of this formula, one from OQMD in space group I4/mmm, lies 21 meV per atom below the crystal."]}, "run_times": {"this_property": ["r²SCAN single point with band energies, 3 runs (4 atoms, 9×9×9 k-mesh): from 18 s (bands at 45 k-points) to 27 s (bands at 320 k-points) on 4 vCPUs (Intel Xeon), summing to 68 s.", "BoltzTraP2, band interpolation and Boltzmann transport, 2 runs (4 atoms, 3 bands): 7 s (45 irreducible k-points) and 7 s (104 irreducible k-points) on 4 vCPUs (AMD EPYC).", "Together these used 5.5 vCPU-minutes."]}}